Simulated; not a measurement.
{"formula": "B2AsP", "space_group": "I-42d", "property": "surface energy and band edges", "of": {"face": "(1 1 0)", "termination": "B2AsP, with B2AsP at 1.65 Å beneath it as cut"}, "method": {"name": "r²SCAN on a slab, with HSE06 for the band edges that are marked so", "program": "our DFT code", "known_error": "In our tests on ten faces, ionisation energies were on average 0.4 eV off in HSE06 and 0.8 in r²SCAN, and up to 1.1 and 1.7 too low (MgO), and seven faces' affinities 0.3 and 0.4 eV off on average, and up to 0.9 and 1.2; the surface energy is untested."}, "notes": ["The band edges are the crystal's own, and leave out the face's states in the gap.", "The cut breaks 6.5 B–As (2.07 Å) and 6.5 B–P (1.97 Å) bonds per nm², for the two new faces together.", "The slab is bare and stoichiometric. A learned potential (PET-OMat) chose its cut and starting positions, from which r²SCAN relaxed it, with its middle held. A reconstruction may have been missed.", "The remaining notes are on the crystal's structure and ground state.", "The gap in r²SCAN is typically 20 to 30% too narrow, by our tests."], "values": {"surface_energy_J_per_m2": 1.83, "ionisation_energy_eV": 5.45, "electron_affinity_eV": 4.08, "ionisation_energy_hse06_eV": 5.72, "electron_affinity_hse06_eV": 3.86, "gap_at_face_eV": 0.56, "empty_surface_states_below_conduction_bottom_eV": 0.81, "tensile_surface_stress_averaged_over_directions_N_per_m": 0.2, "outer_atoms_move_out_from_slab_middle_A": {"B": -0.36, "As": 0.2, "P": 0.1}}, "structure": {"cell": {"a": 4.659, "c": 9.305}, "sites": [["B", "8d", 0.2684, 0.25, 0.125], ["As", "4a", 0, 0, 0], ["P", "4b", 0, 0, 0.5]], "relaxed_in": "r²SCAN", "starting_structure": "a calculated one from the Alexandria database", "slab": {"atoms": 48, "thickness_A": 19.8, "surface_cell": {"a": 5.7, "b": 5.7, "gamma": 109.4}}}, "ground_state": {"method": "r²SCAN", "program": "our DFT code", "energy_above_hull_meV_per_atom": 17, "magnetic_order": "none"}, "repeats": [{"of": "a slab", "report": ["VASP repeated this slab, with its atoms where our DFT code left them. Its figures, with our DFT code's in brackets, are: surface energy 1.81 J/m² (1.83 J/m²); surface stress 0.2 N/m (0.2 N/m); ionisation energy 5.43 eV (5.45 eV); electron affinity 4.08 eV (4.08 eV).", "Its runs were for 2 slabs together."]}], "run_times": {"this_property": ["The learned potential PET-OMat, first guess at the structure, which DFT may not use (8 atoms): 8 s on 4 vCPUs (AMD EPYC).", "The learned potential PET-OMat, screening and relaxations of candidate slabs, 4 runs (at most 128 atoms): from 21 s (1 face) to 3.7 min (13 faces) on 16 vCPUs (Intel Xeon), summing to 5.4 min.", "Our DFT code, r²SCAN relaxation in a fixed cell, 2 runs (cell with vacuum): 28 s (32 atoms, 9 k-points, 5 steps) and 2.8 min (48 atoms, 8 k-points, 8 steps) on 4 vCPUs (Intel Xeon).", "Our DFT code, r²SCAN relaxation in a fixed cell, 9 runs (cell with vacuum): from 17 s (24 atoms, 12 k-points, 8 steps) to 98 s (40 atoms, 56 k-points, 7 steps) on 16 vCPUs, summing to 7.8 min.", "Our DFT code, r²SCAN single point, 13 runs: from 9 s (8 atoms, 150 k-points) to 3.2 min (16 atoms, 1,120 k-points) on 4 vCPUs, summing to 10 min.", "Our DFT code, r²SCAN single point, 19 runs: from 11 s (24 atoms, 20 k-points, cell with vacuum) to 3.3 min (80 atoms, 70 k-points, cell with vacuum) on 16 vCPUs (AMD EPYC), summing to 17 min.", "Our DFT code, r²SCAN single point with band energies, 4 runs (cell with vacuum): from 79 s (48 atoms, 25 k-points, bands at 38 k-points) to 2.7 min (80 atoms, 20 k-points, bands at 29 k-points) on 16 vCPUs (AMD EPYC), summing to 7.5 min.", "Our DFT code, r²SCAN single point with band energies, 2 runs (8 atoms, bands at 1 k-point): 6 s (147 k-points) and 6 s (75 k-points) on 4 vCPUs (AMD EPYC).", "Our DFT code, HSE06 single point with band energies (8 atoms, 147 k-points, bands at 4 k-points): 21 s on 16 vCPUs (AMD EPYC).", "Our DFT code, HSE06 single point, 5 runs (cell with vacuum): from 3.8 min (32 atoms, 9 k-points) to 30 min (48 atoms, 8 k-points) on 16 vCPUs (AMD EPYC), summing to 54 min.", "Together these used 25 vCPU-hours.", "These runs were for 6 cuts of its faces together."]}}